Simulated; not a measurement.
{"formula": "Cs2Cd3Te4", "space_group": "Ibam", "property": "relaxed structure and ground state", "method": {"name": "vdW-DF3-opt2", "program": "VASP 6.6.1", "in_general": "The crystal is relaxed with density functional theory in VASP, a plane-wave PAW code, using vdW-DF3-opt2, a nonlocal van der Waals functional, with spin. DFT starts from a learned potential's guess (PET-MAD or PET-OMat) where that lies near the starting structure, and from the starting structure too where the guess goes far. A few collinear magnetic orders are tried wherever a moment survives, and the relaxation keeps the starting symmetry unless such an order lowers it. All this is at 0 K, for perfectly ordered crystals, without zero-point energy, spin–orbit coupling or a Hubbard U. VASP gives the energies, forces and stresses, and our own optimiser moves the atoms and the cell, with the stress corrected for the finite cutoff.", "caveats": ["Spin–orbit coupling, which is left out, may narrow this gap. In our tests on 257 tellurides, pooled over methods from PBE and r²SCAN to hybrids and G₀W₀, it took 0.2 eV off the gap in the median, and up to 0.6."]}, "values": {"volume_Å3_per_atom": 37.74, "density_g_per_cm3": 5.44, "formation_energy_eV_per_atom": -0.707, "band_gap_eV": 1.49, "least_direct_gap_eV": 1.49, "magnetic_order": "none"}, "structure": {"cell": {"a": 6.717, "b": 13.16, "c": 15.369}, "sites": [["Cs", "8j", 0.2309, 0.3774, 0], ["Cd", "4a", 0, 0, 0.25], ["Cd", "8g", 0, 0.2722, 0.25], ["Te", "16k", 0.2265, 0.87, 0.3613]], "relaxed_in": "vdW-DF3-opt2", "starting_structure": "a measured one from the Crystallography Open Database", "before_relaxation": {"space_group": "Ibam", "cell": {"a": 6.667, "b": 13.01, "c": 15.39}, "sites": [["Cs", "8j", 0.2312, 0.378, 0], ["Cd", "4a", 0, 0, 0.25], ["Cd", "8g", 0, 0.2719, 0.25], ["Te", "16k", 0.2264, 0.8697, 0.3593]]}}, "measured": ["Measured at an unlisted temperature: a = 6.667 Å, b = 13.010 Å and c = 15.390 Å (Narducci and Ibers, Journal of Alloys and Compounds 306, 170, 2000; COD 1521662). The relaxed volume is 1.8% larger. In the measured cell, the relaxed fractional coordinates put every atom within 0.04 Å of its measured place."], "notes_on_the_results": {"notes": ["Relaxed Cs₂Cd₃Te₄: space group Ibam, 18 atoms in the primitive cell, 37.74 Å³ per atom, 5.44 g/cm³", "Neighbours: Cs has 8 Te at 3.89 to 4.00 Å [CsTe₈ cube]. Cd1 has 4 Te at 2.86 Å [CdTe₄ tetrahedron, angles 106 to 116°]. Cd2 has 4 Te (2 at 2.82 and 2 at 2.96 Å) and 2 Cd at 3.41 Å [CdTe₄ tetrahedron, angles 101 to 126°]. Te has 3 Cd (1 at 2.82, 1 at 2.86 and 1 at 2.96 Å) and 4 Cs at 3.89 to 4.00 Å.", "Formation energy: −0.707 eV per atom, from bcc Cs (space group Im-3m), hcp Cd (space group P6_3/mmc) and trigonal Te (space group P3_121).", "Magnetism: no moments survive from a start with parallel spins.", "Band gap (vdW-DF3-opt2): 1.49 eV, direct, at Γ. Spin–orbit coupling, which is left out, may narrow this gap. In our tests on 257 tellurides, pooled over methods from PBE and r²SCAN to hybrids and G₀W₀, it took 0.2 eV off the gap in the median, and up to 0.6."]}, "run_times": {"this_calculation": ["VASP, vdW-DF3-opt2 single point (18 atoms, 16 k-points, spin-polarised, light settings): 1.8 min on 32 vCPUs (AMD EPYC).", "The learned potential PET-OMat, finite-difference Hessian to precondition DFT's relaxation, 2 runs (18 atoms): 8 s each on 4 vCPUs (Intel Xeon).", "VASP, vdW-DF3-opt2 relaxation, 2 runs (18 atoms): 6.6 min (45 k-points, 3 steps) and 7.4 min (16 k-points, 4 steps) on 32 vCPUs (AMD EPYC).", "VASP, vdW-DF3-opt2 single point with band energies (18 atoms, 24 k-points, bands at 33 k-points): 4.6 min on 32 vCPUs (AMD EPYC).", "Together these used 11 vCPU-hours."]}}